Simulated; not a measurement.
{"formula": "BiInTa2O8", "space_group": "P-1", "property": "lattice thermal conductivity", "of": {"temperature_K": 300}, "method": {"name": "the phonons' Boltzmann equation with three-phonon, four-phonon and isotope scattering, and wave-like tunnelling between branches, on forces from r²SCAN", "program": "The DFT code, phono3py 4.13 and FourPhonon 1.3, with our own scripts for the force constants", "known_error": "In our test of r²SCAN near 300 K on 44 crystals that are bonded in three dimensions, it lay typically 13% above single crystals' measured values and 50% above polycrystals', and one in ten was off by a factor of 2."}, "notes": ["The crystal is taken as perfectly ordered, and any mixing of its elements on one kind of site, as in a solid solution, would usually lower the conductivity, and greatly if their masses differ widely.", "The conductivity is a mean over directions, for the perfect lattice as it is at 0 K, whether or not that survives to this temperature.", "The force constants were fitted to the forces in 142 randomly displaced supercells, with Born charges found by perturbation theory with r²SCAN.", "The strongest bonds set the cubic forces' share, which says little of a loosely held atom.", "The carriers' medians are weighted by the heat that each mode carries, and that of the free path needn't be the product of the other two. These medians follow whichever modes still carry the heat, so more scattering can raise them.", "Branches are counted from the lowest at each wavevector.", "The phonons' mesh has 225 wavevectors, and a listed mode's share of the heat is that of all its equivalent wavevectors together. The modes nearest Γ also stand for the longer waves that the mesh misses, so their shares, and those of the lowest frequencies, depend on the mesh.", "Tunnelling between branches is in the conductivity, and is left out of the shares of the heat and of the medians.", "An element's sites are numbered in the order in which the structure lists them.", "Wavevectors q are in the reciprocal axes of the conventional cell.", "The vibrations are calculated without spin–orbit coupling, which can shift them with such heavy atoms.", "The remaining notes are on the crystal's structure and ground state.", "With spin–orbit coupling a gap in r²SCAN is usually too narrow, so it needn't be nearer the real one than the gap without."], "values": {"conductivity_W_per_m_K": 2.2, "conductivity_by_axis_W_per_m_K": {"a": 2.3, "b": 2.2, "c": 2.1}, "principal_conductivities_W_per_m_K": [2.1, 2.2, 2.4], "isotopically_pure_conductivity_W_per_m_K": 2.2, "conductivity_in_100_nm_grains_W_per_m_K": 1.9, "conductivity_by_axis_within_one_100_nm_grain_W_per_m_K": {"a": 1.9, "b": 1.9, "c": 1.9}, "frequency_below_which_heat_is_carried_in_100_nm_grains_cm-1": {"50%": 68, "90%": 337}, "percent_of_heat_by_the_lowest_three_branches_in_100_nm_grains": 48, "lattice_thermal_diffusivity_mm2_per_s": 0.88, "isochoric_heat_capacity_MJ_per_m3_K": 2.54, "heat_carriers": {"median_free_path_nm": 10, "median_speed_km_per_s": 2.2, "median_lifetime_ps": 4.8, "percent_of_heat_capacity_that_carries_half_the_heat": 0.8}, "frequency_below_which_heat_is_carried_cm-1": {"50%": 51, "90%": 287}, "percent_of_heat_by_frequency_cm-1": {"0 to 50": 49, "50 to 100": 19, "100 to 150": 12, "150 to 200": 4, "200 to 250": 3, "250 to 300": 3, "300 to 350": 2, "350 to 400": 2, "400 to 450": 1, "over 450": 5}, "percent_of_heat_by_branch": {"1": 20, "2": 22, "3": 15, "4": 3, "5": 2, "6": 1, "7 to 72": 37}, "modes_that_carry_the_most_heat": [{"branch": 3, "at": "q = (1/9, 0, 0)", "equivalent_wavevectors": 2, "frequency_cm-1": 38, "speed_km_per_s": 5.2, "lifetime_ps": 19, "percent_of_heat": 5.6}, {"branch": 3, "at": "q = (0, 1/5, 0)", "equivalent_wavevectors": 2, "frequency_cm-1": 44, "speed_km_per_s": 4.5, "lifetime_ps": 12, "percent_of_heat": 3.7}, {"branch": 1, "at": "q = (0, 1/5, 0)", "equivalent_wavevectors": 2, "frequency_cm-1": 21, "speed_km_per_s": 2.3, "lifetime_ps": 44, "percent_of_heat": 3.3}, {"branch": 1, "at": "q = (0, 0, 1/5)", "equivalent_wavevectors": 2, "frequency_cm-1": 21, "speed_km_per_s": 2.3, "lifetime_ps": 42, "percent_of_heat": 3.2}, {"branch": 2, "at": "q = (1/9, 0, 0)", "equivalent_wavevectors": 2, "frequency_cm-1": 20, "speed_km_per_s": 2.9, "lifetime_ps": 27, "percent_of_heat": 2.5}, {"branch": 2, "at": "q = (0, 1/5, 0)", "equivalent_wavevectors": 2, "frequency_cm-1": 27, "speed_km_per_s": 2.9, "lifetime_ps": 16, "percent_of_heat": 2.0}, {"branch": 2, "at": "q = (1/9, 0, −1/5)", "equivalent_wavevectors": 2, "frequency_cm-1": 31, "speed_km_per_s": 2.6, "lifetime_ps": 22, "percent_of_heat": 1.8}, {"branch": 2, "at": "q = (0, 0, 1/5)", "equivalent_wavevectors": 2, "frequency_cm-1": 25, "speed_km_per_s": 2.6, "lifetime_ps": 17, "percent_of_heat": 1.7}], "heat_capacity_weighted_anharmonic_linewidth_percent_of_frequency": 3.5, "cubic_forces_at_classical_thermal_displacements_percent_of_harmonic": 14, "four_phonon_percent_of_heat_carrying_phonons_scattering": 13, "tunnelling_percent_of_conductivity": 27}, "structure": {"cell": {"a": 5.368, "b": 7.6, "c": 7.643, "alpha": 100.68, "beta": 91.41, "gamma": 91.85}, "sites": [["Bi", "2i", 0.2477, 0.12, 0.3693], ["In", "2i", 0.2186, 0.1818, 0.8665], ["Ta", "2i", 0.2519, 0.6791, 0.8255], ["Ta", "2i", 0.2788, 0.654, 0.3196], ["O", "2i", 0.0241, 0.8347, 0.3746], ["O", "2i", 0.0694, 0.4429, 0.2918], ["O", "2i", 0.0891, 0.906, 0.8213], ["O", "2i", 0.1317, 0.6782, 0.0596], ["O", "2i", 0.3647, 0.6714, 0.5643], ["O", "2i", 0.4114, 0.4376, 0.8009], ["O", "2i", 0.4313, 0.199, 0.1037], ["O", "2i", 0.4912, 0.8877, 0.3154]], "relaxed_in": "r²SCAN", "starting_structure": "a calculated one from the Alexandria database"}, "ground_state": {"method": "r²SCAN", "program": "dft", "energy_above_hull_meV_per_atom": 29, "magnetic_order": "none"}, "notes_on_the_results": {"notes": ["The direction of the lowest principal value lies 17° from c.", "The conductivity would be 13% higher without four-phonon scattering, and unchanged in the relaxation-time approximation.", "Our own correction for the longest sound waves, which phono3py's mesh samples poorly, gives 12% of the conductivity.", "The grains' walls are taken to scatter every phonon. The conductivity in grains includes 0.60 W/(m K) of tunnelling, which was calculated again with the walls' scattering added to the modes' widths. The values by axis within one grain include tunnelling.", "Tunnelling isn't calculated again for the mean values without four-phonon scattering and with one isotope of each element, but is held at 0.60 W/(m K).", "By the fitted force constants, the lowest optical mode at Γ is 53 cm⁻¹, with 55% of its kinetic energy on Bi and 35% on Ta (19% on Ta1 and 15% on Ta2); and the lowest mode of the waves that double the cell, at q = (0, 0, 1/2), is 42 cm⁻¹, moving the atoms mostly along b, with 45% of its kinetic energy on Ta (23% on Ta2 and 22% on Ta1), 30% on Bi, 14% on In and 11% on O. A mode can be low because its atoms are heavy, so these shares needn't show which atom is held most loosely.", "A separate calculation of its harmonic spectrum, by frozen waves, found no imaginary mode at its own wavevectors.", "The remaining notes are on the crystal's structure and ground state.", "Without spin–orbit coupling, a wide gap in r²SCAN of an oxide of Bi is typically within about 10% of the measured edge of absorption."]}, "run_times": {"this_property": ["Drawing of randomly displaced supercells: 6 s on 4 vCPUs (AMD EPYC).", "r²SCAN single point, 142 runs: from 7 s (72 atoms, 4 k-points) to 71 s (120 atoms, 2×2×2 k-mesh) on 16 vCPUs, summing to 46 min.", "r²SCAN single point, 4 runs (96 atoms, 2 k-points): 24 to 29 s each on 4 vCPUs (Intel Xeon), summing to 1.8 min.", "r²SCAN DFPT permittivity and Born charges with their ground state (24 atoms, 36 k-points, further k-points of its own for the field's response): 18 s on 16 vCPUs (AMD EPYC).", "phono3py and FourPhonon, phonon Boltzmann transport with three-phonon scattering and randomly sampled four-phonon processes, after a fit of force constants to given forces (24 atoms, 225 three-phonon q-points): 19 min on 16 vCPUs (Intel Xeon).", "Together these used 17 vCPU-hours."]}}